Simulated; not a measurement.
{"formula": "Mg2TiPd3", "space_group": "Cmmm", "property": "relaxed structure and formation energy", "method": {"name": "r²SCAN", "program": "dft", "known_error": "On alloys and other crystals with few anions or none in our tests, it missed measured formation enthalpies by 0.05 eV per atom and volumes by 1.5% on average. Its competing phases and elements may have used any of our builds. Put on one zero, their energies agreed within 0.13 meV per atom in nine of ten, but about one magnetic run in fifty ended in another state."}, "notes": ["A learned potential took the relaxation's first steps, and DFT finished it. No distortion of lower symmetry was looked for, except any that an order of spins or orbitals brings, so the crystal may be unstable against one.", "The hull is built from a list of measured and predicted phases of these elements, in the same method. Most of those were relaxed by a learned potential and then loosely by DFT, which in a few left the potential's cell as it was.", "In our tests the cohesive energies of 22 transition metals missed by 0.4 eV per atom on average, and a compound carries its elements' errors in proportion.", "The states at the Fermi level are averaged over about 0.1 eV.", "A label such as Mg1 counts that element's sites, in the structure's order.", "The formation energy is relative to hcp Mg, ω-Ti (lower in r²SCAN than its usual form) and fcc Pd (ferromagnetic in r²SCAN, unlike the real metal; the moments lower that metal by about 10 meV per Pd atom)."], "structure": {"cell": {"a": 4.49, "b": 13.504, "c": 6.268}, "sites": [["Mg", "2a", 0, 0, 0], ["Mg", "2d", 0, 0, 0.5], ["Mg", "4i", 0, 0.3327, 0], ["Ti", "4j", 0, 0.3371, 0.5], ["Pd", "4l", 0, 0.5, 0.2538], ["Pd", "8n", 0, 0.1724, 0.2639]], "relaxed_in": "r²SCAN", "before_relaxation": {"source": "a calculated one from the Alexandria database", "space_group": "Cmmm", "cell": {"a": 4.52, "b": 13.608, "c": 6.309}, "sites": [["Mg", "2a", 0, 0, 0], ["Mg", "2d", 0, 0, 0.5], ["Mg", "4i", 0, 0.3328, 0], ["Ti", "4j", 0, 0.3372, 0.5], ["Pd", "4l", 0, 0.5, 0.2532], ["Pd", "8n", 0, 0.1724, 0.2633]]}}, "values": {"formation_energy_eV_per_atom": -0.656, "energy_above_hull_meV_per_atom": 7, "cohesive_energy_eV_per_atom": 4.06, "band_gap_eV": 0.0, "states_at_fermi_level_per_eV_per_atom": 0.62, "unenhanced_sommerfeld_coefficient_mJ_per_K2_per_mol_of_atoms": 1.46, "density_g_per_cm3": 7.27, "volume_Å3_per_atom": 15.83, "magnetic_order": "none", "dimensions_of_bonding": 3, "is_polar": false, "nearest_neighbours_Å": {"Ti–Pd": 2.67, "Mg–Pd": 2.72}, "neighbours": {"Mg1": "8 Pd (4 at 2.75 and 4 at 2.86 Å) and 6 Mg (2 at 3.13 and 4 at 3.18 Å)", "Mg2": "8 Pd (4 at 2.72 and 4 at 2.76 Å), 2 Mg at 3.13 Å and 4 Ti at 3.14 Å", "Mg3": "8 Pd (2 at 2.72, 2 at 2.76 and 4 at 2.79 Å), 2 Ti at 3.13 Å and 4 Mg (2 at 3.17 and 2 at 3.18 Å)", "Ti": "8 Pd (2 at 2.67 and 6 at 2.69 Å), 4 Mg (2 at 3.13 and 2 at 3.14 Å) and 2 Ti at 3.25 Å", "Pd1": "2 Ti at 2.69 Å, 6 Mg (2 at 2.72, 2 at 2.75 and 2 at 2.76 Å) and 6 Pd (1 at 3.09, 1 at 3.18 and 4 at 3.23 Å)", "Pd2": "3 Ti (1 at 2.67 and 2 at 2.69 Å), 5 Mg at 2.72 to 2.86 Å and 3 Pd (1 at 2.96 and 2 at 3.07 Å)"}, "lowest_mixture_of_other_formulas": [{"formula": "MgPd", "space_group": "Pm-3m", "share_of_atoms": 0.667, "formation_energy_eV_per_atom": -0.717, "structure_is_from": "the Materials Project"}, {"formula": "Ti2Pd3", "space_group": "Cmcm", "share_of_atoms": 0.208, "formation_energy_eV_per_atom": -0.616, "structure_is_from": "the Materials Project"}, {"formula": "Ti2Pd", "space_group": "I4/mmm", "share_of_atoms": 0.125, "formation_energy_eV_per_atom": -0.453, "structure_is_from": "the Materials Project"}], "energy_above_that_mixture_meV_per_atom": 7}, "notes_on_the_results": {"notes": ["Another structure of this formula, one from Alexandria in space group P4/mmm, lies 3 meV per atom above the crystal, which counts as a tie, and has nearly the same volume.", "No lower state came from starting with parallel or opposed spins."]}, "run_times": {"relaxation_and_ground_state": ["The learned potential PET-MAD, first guess at the structure, which DFT may not use (12 atoms): 10 s on 4 vCPUs (Intel Xeon).", "r²SCAN single point, 7 runs (12 atoms): from 20 s (162 k-points, light settings) to 66 s (162 k-points, spin-polarised, light settings) on 4 vCPUs (Intel Xeon), summing to 4.1 min.", "r²SCAN single point, 5 runs: from 7 s (12 atoms, 480 k-points) to 30 s (24 atoms, 81 k-points, spin-polarised, light settings) on 16 vCPUs, summing to 68 s.", "r²SCAN relaxation, 2 runs (12 atoms): 7 s (192 k-points, 6 steps) and 8 s (480 k-points, 5 steps) on 16 vCPUs (AMD EPYC).", "r²SCAN single point with band energies (12 atoms, 216 k-points, bands at 214 k-points): 14 s on 16 vCPUs (Intel Xeon).", "Together these used 43 vCPU-minutes."]}}